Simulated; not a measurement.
{"material": "ScCu on F-terminated diamond(001)", "family": "contacts to diamond", "design": {"semiconductor": "diamond", "face": "(001)", "contact": "ScCu", "termination": "F"}, "name": "ScCu on F-terminated diamond(001)", "semiconductor": "diamond", "semiconductor_face": "(001)", "contact": "ScCu", "contact_structure": "relaxed from COD 1523972", "contact_space_group": "Pm-3m", "spin": "none, so any magnetic order is left out", "terminating_element": "F", "segregated_element": null, "method": "Periodic cells of alternating semiconductor and contact, each with two interfaces and its own orientation of the contact, which takes the strain. The learned potential PET-MAD chose each cell's endings and arrangement. Our DFT code then relaxed all but the semiconductor's middle in r²SCAN (PAW, 480 eV). A barrier joins r²SCAN's Fermi level to the bulk's HSE06 band edges through the electrostatic potential in that middle, with spin–orbit coupling in the valence edge. It and the interface energy are means of the cell's two interfaces. The interface energy is against the bulk semiconductor and the strained contact, whose strain energy is the learned potential's, at the chemical potentials given, which are in the middle of any range that is left free, and against the pure element for any added atoms. That with no reservoir has each cell at the potentials that favour it least, of those that the two crystals allow. A relaxation has settled once its forces are under 0.12 eV/Å and the next step promises under 0.03 eV, or once they are under 0.35 eV/Å and two steps have gained under 0.03 eV.", "check_against_measurements": {"summary": "This method failed its comparison with measurements on such contacts. Against published hole barriers of 38 contacts on bare or terminated diamond, it was 0.62 eV off (root mean square), and 0.31 eV too high on average. The difference between two contacts or terminations was 0.66 eV off, which ties with the 0.67 eV of predicting none. Compounds and interface energies are unchecked. That comparison came before terminated faces were made to keep their order, and a rerun of most of those cases was no better. The calculated gap is 5.30 eV, against a measured 5.47 (as quoted by Baumann and Nemanich, Journal of Applied Physics 83, 2072, 1998). So these values are this method's, and aren't known to be a real contact's.", "properties": {}}, "notes": ["with one cell, the barrier is that of the arrangement found, and another search could give a different one", "the interface energy includes the added atoms' binding, against their own gas or crystal, so it can be negative", "every interface is clean and at 0 K; the search lets the outer 3 to 4 Å of each crystal mix, which for a reactive metal can take up most or all of the contact, as that may be only 11 Å thick", "the search is short and can miss the lowest arrangement, and the barriers have no image lowering or band bending", "the k-mesh is shifted to leave out the zone's centre, so states at a band's very edge aren't sampled; a negative barrier means that the Fermi level lies in the band, and its size is rough", "VASP supplied the band edges' small steps from the k-mesh to the true extrema, and the spin–orbit shift", "each face has one terminating atom for each of its outer atoms, and the search favoured arrangements that keep that layer on it under the contact"], "electron_barrier_eV": 0.41, "hole_barrier_eV": 4.88, "hse06_band_gap_eV": 5.3, "interface_energy_J_per_m2": -2.61, "interface_energy_with_no_reservoir_J_per_m2": -2.47, "values_are": "means over the cells", "cells_without_a_result": 0, "barrier_standard_error_eV": 0.23, "barrier_standard_error_is": "from the 0.23 eV by which such a contact's cells usually scatter", "chemical_potentials_against_the_elements_eV": {"C": 0.0, "Sc": -0.29, "Cu": -0.29}, "cells": [{"contact_face": "(100)", "contact_strains_percent": [-1.6, -1.6], "area_angstrom2": 50.7, "formula": "C160Cu20F16Sc23", "electron_barrier_eV": 0.41, "hole_barrier_eV": 4.88, "interface_energy_J_per_m2": -2.61, "k_mesh": [4, 4, 1], "largest_force_eV_per_angstrom": 0.198, "relaxation_settled": true, "thickest_mixed_layer_angstrom": 0.0, "contact_atoms": 43, "contact_atoms_over_3.6_angstrom_from_the_semiconductors": 42, "structure_from_the_learned_potential": {"lattice_angstrom": [[5.035, 5.035, 0.0], [-5.035, 5.035, 0.0], [1.252, -2.536, 36.405]], "species": ["Sc", "Sc", "Sc", "Sc", "Sc", "Cu", "Cu", "Cu", "Cu", "Cu", "Sc", "Sc", "Sc", "Sc", "F", "F", "F", "F", "F", "F", "F", "F", "C", "C", "C", "C", "C", "C", "C", "C", "C", "C", "C", "C", "C", "C", "C", "C", "C", "C", "C", "C", "C", "C", "C", "C", "C", "C", "C", "C", "C", "C", "C", "C", "C", "C", "C", "C", "C", "C", "C", "C", "C", "C", "C", "C", "C", "C", "C", "C", "C", "C", "C", "C", "C", "C", "C", "C", "C", "C", "C", "C", "C", "C", "C", "C", "C", "C", "C", "C", "C", "C", "C", "C", "C", "C", "C", "C", "C", "C", "C", "C", "C", "C", "C", "C", "C", "C", "C", "C", "C", "C", "C", "C", "C", "C", "C", "C", "C", "C", "C", "C", "C", "C", "C", "C", "C", "C", "C", "C", "C", "C", "C", "C", "C", "C", "C", "C", "C", "C", "C", "C", "C", "C", "C", "C", "C", "C", "C", "C", "C", "C", "C", "C", "C", "C", "C", "C", "C", "C", "C", "C", "C", "C", "C", "C", "C", "C", "C", "C", "C", "C", "C", "C", "C", "C", "C", "C", "C", "C", "C", "C", "F", "F", "F", "F", "F", "F", "F", "F", "Sc", "Sc", "Sc", "Sc", "Cu", "Cu", "Cu", "Cu", "Cu", "Sc", "Sc", "Sc", "Sc", "Sc", "Cu", "Cu", "Cu", "Cu", "Cu", "Sc", "Sc", "Sc", "Sc", "Sc", "Cu", "Cu", "Cu", "Cu", "Cu"], "cartesian_positions_angstrom": [[-0.331, 6.768, -13.649], [2.86, 5.825, -13.652], [-4.243, 4.706, -13.643], [1.734, 2.853, -13.643], [-1.255, 3.779, -12.862], [1.427, 7.576, -11.976], [1.1, 5.027, -11.976], [-2.506, 6.132, -11.963], [-0.012, 1.426, -11.959], [-1.258, 8.819, -11.737], [3.001, 6.202, -10.42], [-0.487, 6.402, -10.423], [1.363, 3.024, -10.408], [-3.882, 4.54, -10.405], [-2.533, 5.044, -8.358], [0.033, 2.534, -8.352], [0.005, 7.585, -8.346], [2.531, 5.012, -8.348], [-0.025, 5.033, -8.343], [5.024, 5.039, -8.337], [-2.505, 2.528, -8.338], [-2.499, 7.544, -8.345], [0.462, 2.52, -7.013], [-2.97, 5.035, -7.023], [2.071, 7.553, -7.014], [0.457, 7.553, -7.015], [0.451, 5.04, -7.02], [2.065, 5.037, -7.019], [2.071, 2.518, -7.013], [-4.577, 5.032, -7.007], [0.074, 3.782, -6.251], [-2.584, 6.293, -6.252], [0.072, 1.258, -6.25], [2.448, 3.781, -6.248], [0.066, 6.295, -6.252], [-2.583, 3.779, -6.251], [2.454, 6.295, -6.25], [0.068, 8.81, -6.247], [-1.255, 3.779, -5.429], [3.777, 3.773, -5.423], [-1.254, 1.258, -5.424], [-1.258, 6.293, -5.425], [-3.774, 6.295, -5.263], [1.26, 3.78, -5.26], [-3.773, 3.778, -5.263], [1.26, 6.292, -5.264], [-1.26, 7.552, -4.493], [-1.26, 5.034, -4.493], [3.777, 5.035, -4.494], [-1.258, 2.521, -4.496], [-3.778, 5.038, -4.405], [1.259, 5.037, -4.402], [1.26, 7.552, -4.408], [1.259, 2.52, -4.405], [0.0, 0.0, -3.561], [0.0, 2.518, -3.561], [-2.518, 2.518, -3.561], [-2.518, 5.036, -3.561], [2.518, 2.518, -3.561], [2.518, 5.036, -3.561], [0.0, 5.036, -3.561], [0.0, 7.553, -3.561], [0.0, 1.259, -2.67], [0.0, 3.777, -2.67], [-2.518, 3.777, -2.67], [-2.518, 6.294, -2.67], [2.518, 3.777, -2.67], [2.518, 6.294, -2.67], [0.0, 6.294, -2.67], [0.0, 8.812, -2.67], [-3.777, 3.777, -1.78], [1.259, 1.259, -1.78], [-1.259, 1.259, -1.78], [-1.259, 3.777, -1.78], [-1.259, 6.294, -1.78], [3.777, 3.777, -1.78], [1.259, 3.777, -1.78], [1.259, 6.294, -1.78], [-3.777, 5.036, -0.89], [1.259, 2.518, -0.89], [-1.259, 2.518, -0.89], [-1.259, 5.036, -0.89], [-1.259, 7.553, -0.89], [3.777, 5.036, -0.89], [1.259, 5.036, -0.89], [1.259, 7.553, -0.89], [-2.518, 2.518, 0.0], [-2.518, 5.036, 0.0], [0.0, 0.0, 0.0], [0.0, 2.518, 0.0], [0.0, 5.036, 0.0], [0.0, 7.553, 0.0], [2.518, 2.518, 0.0], [2.518, 5.036, 0.0], [-2.518, 3.777, 0.89], [-2.518, 6.294, 0.89], [0.0, 1.259, 0.89], [0.0, 3.777, 0.89], [0.0, 6.294, 0.89], [0.0, 8.812, 0.89], [2.518, 3.777, 0.89], [2.518, 6.294, 0.89], [-1.259, 1.259, 1.78], [-1.259, 3.777, 1.78], [-3.777, 3.777, 1.78], [1.259, 1.259, 1.78], [1.259, 3.777, 1.78], [1.259, 6.294, 1.78], [-1.259, 6.294, 1.78], [3.777, 3.777, 1.78], [-1.259, 2.518, 2.67], [-1.259, 5.036, 2.67], [-3.777, 5.036, 2.67], [1.259, 2.518, 2.67], [1.259, 5.036, 2.67], [1.259, 7.553, 2.67], [-1.259, 7.553, 2.67], [3.777, 5.036, 2.67], [0.0, 0.0, 3.561], [0.0, 2.518, 3.561], [-2.518, 2.518, 3.561], [-2.518, 5.036, 3.561], [2.518, 2.518, 3.561], [2.518, 5.036, 3.561], [0.0, 5.036, 3.561], [0.0, 7.553, 3.561], [-0.003, 3.777, 4.441], [0.0, 1.26, 4.441], [-0.0, 8.813, 4.443], [-0.002, 6.294, 4.446], [2.517, 6.294, 4.451], [-2.52, 3.776, 4.453], [2.515, 3.777, 4.452], [-2.525, 6.295, 4.456], [1.246, 6.294, 5.338], [-1.245, 1.254, 5.335], [1.244, 8.812, 5.339], [-1.246, 3.771, 5.334], [-1.247, 8.808, 5.334], [1.239, 1.256, 5.341], [1.241, 3.775, 5.336], [-1.249, 6.294, 5.338], [1.238, 7.553, 6.228], [1.239, 5.033, 6.227], [-1.247, 5.031, 6.222], [-1.248, 2.513, 6.224], [-3.79, 5.035, 6.226], [1.242, 2.516, 6.226], [3.792, 5.03, 6.223], [-1.247, 7.554, 6.226], [2.514, 7.554, 7.063], [-2.519, 5.035, 7.063], [2.517, 5.037, 7.061], [2.515, 2.518, 7.063], [-0.003, 2.509, 7.164], [-0.006, 5.027, 7.17], [0.001, 0.002, 7.162], [-0.006, 7.554, 7.169], [-2.522, 3.779, 7.921], [-2.524, 6.295, 7.918], [2.516, 6.295, 7.92], [2.517, 3.778, 7.92], [-0.004, 1.254, 8.096], [0.0, 6.292, 8.088], [0.0, 3.765, 8.094], [-0.001, 8.817, 8.092], [-3.71, 3.772, 8.917], [1.326, 6.29, 8.911], [-1.33, 3.776, 8.911], [-3.712, 6.288, 8.914], [3.706, 3.772, 8.913], [1.328, 3.771, 8.915], [3.703, 6.29, 8.911], [-1.33, 6.293, 8.903], [1.713, 7.547, 9.674], [1.705, 2.512, 9.678], [-1.72, 7.547, 9.673], [-3.321, 5.032, 9.684], [3.324, 5.03, 9.673], [1.714, 5.032, 9.676], [-1.716, 5.037, 9.668], [-1.718, 2.514, 9.677], [1.247, 7.562, 11.003], [1.23, 2.506, 10.999], [3.787, 5.036, 10.996], [-1.264, 7.511, 11.004], [-1.249, 5.028, 10.995], [1.263, 5.065, 11.008], [-1.284, 2.502, 11.012], [-3.759, 5.042, 11.02], [2.408, 7.044, 13.062], [-2.412, 5.521, 13.066], [0.773, 3.872, 13.08], [-0.782, 8.696, 13.078], [-0.001, 6.286, 14.39], [-3.796, 3.931, 14.62], [-1.243, 3.592, 14.623], [2.685, 5.046, 14.637], [2.35, 2.487, 14.635], [0.0, 1.245, 15.55], [2.043, 7.212, 16.305], [-2.043, 5.349, 16.308], [-0.926, 8.322, 16.314], [0.928, 4.237, 16.316], [-0.955, 3.124, 17.838], [3.158, 5.336, 17.834], [1.876, 2.192, 17.834], [-4.086, 4.408, 17.841], [-0.003, 6.281, 18.02], [2.008, 7.332, 19.531], [1.05, 4.268, 19.533], [-0.003, 1.248, 19.551], [-1.055, 8.294, 19.531], [-2.013, 5.23, 19.532], [-0.968, 3.144, 21.226], [3.139, 5.322, 21.232], [1.894, 2.205, 21.231], [-4.075, 4.389, 21.225], [-0.003, 6.281, 21.05]]}, "structure_relaxed_in_r2scan": {"lattice_angstrom": [[5.035, 5.035, 0.0], [-5.035, 5.035, 0.0], [1.252, -2.533, 36.719]], "species": ["Sc", "Sc", "Sc", "Sc", "Sc", "Cu", "Cu", "Cu", "Cu", "Cu", "Sc", "Sc", "Sc", "Sc", "F", "F", "F", "F", "F", "F", "F", "F", "C", "C", "C", "C", "C", "C", "C", "C", "C", "C", "C", "C", "C", "C", "C", "C", "C", "C", "C", "C", "C", "C", "C", "C", "C", "C", "C", "C", "C", "C", "C", "C", "C", "C", "C", "C", "C", "C", "C", "C", "C", "C", "C", "C", "C", "C", "C", "C", "C", "C", "C", "C", "C", "C", "C", "C", "C", "C", "C", "C", "C", "C", "C", "C", "C", "C", "C", "C", "C", "C", "C", "C", "C", "C", "C", "C", "C", "C", "C", "C", "C", "C", "C", "C", "C", "C", "C", "C", "C", "C", "C", "C", "C", "C", "C", "C", "C", "C", "C", "C", "C", "C", "C", "C", "C", "C", "C", "C", "C", "C", "C", "C", "C", "C", "C", "C", "C", "C", "C", "C", "C", "C", "C", "C", "C", "C", "C", "C", "C", "C", "C", "C", "C", "C", "C", "C", "C", "C", "C", "C", "C", "C", "C", "C", "C", "C", "C", "C", "C", "C", "C", "C", "C", "C", "C", "C", "C", "C", "C", "C", "F", "F", "F", "F", "F", "F", "F", "F", "Sc", "Sc", "Sc", "Sc", "Cu", "Cu", "Cu", "Cu", "Cu", "Sc", "Sc", "Sc", "Sc", "Sc", "Cu", "Cu", "Cu", "Cu", "Cu", "Sc", "Sc", "Sc", "Sc", "Sc", "Cu", "Cu", "Cu", "Cu", "Cu"], "cartesian_positions_angstrom": [[-0.296, 6.796, -13.812], [2.809, 5.801, -13.812], [-4.282, 4.743, -13.806], [1.759, 2.818, -13.806], [-1.262, 3.781, -13.246], [1.49, 7.63, -12.119], [1.024, 4.966, -12.118], [-2.462, 6.062, -12.12], [-0.063, 1.498, -12.121], [-1.262, 8.816, -11.833], [2.935, 6.051, -10.592], [-0.423, 6.545, -10.593], [1.499, 2.943, -10.566], [-4.024, 4.617, -10.568], [-2.545, 5.019, -8.345], [0.026, 2.529, -8.348], [-0.007, 7.557, -8.338], [2.532, 5.026, -8.344], [-0.026, 5.041, -8.323], [5.032, 5.028, -8.341], [-2.485, 2.522, -8.328], [-2.517, 7.565, -8.34], [0.472, 2.521, -7.015], [-2.993, 5.032, -7.015], [2.053, 7.551, -7.015], [0.478, 7.548, -7.002], [0.468, 5.04, -7.008], [2.042, 5.041, -7.008], [2.042, 2.52, -7.003], [-4.564, 5.032, -7.005], [0.082, 3.778, -6.241], [-2.601, 6.294, -6.244], [0.08, 1.258, -6.245], [2.435, 3.782, -6.243], [0.081, 6.295, -6.234], [-2.599, 3.775, -6.244], [2.431, 6.295, -6.238], [0.083, 8.808, -6.239], [-1.259, 3.774, -5.429], [3.775, 3.779, -5.428], [-1.261, 1.259, -5.431], [-1.261, 6.295, -5.426], [-3.778, 6.295, -5.253], [1.259, 3.777, -5.253], [-3.774, 3.776, -5.253], [1.258, 6.294, -5.248], [-1.26, 7.556, -4.501], [-1.259, 5.033, -4.502], [3.777, 5.038, -4.501], [-1.259, 2.516, -4.501], [-3.777, 5.035, -4.406], [1.259, 5.034, -4.404], [1.259, 7.555, -4.404], [1.259, 2.518, -4.406], [0.0, 0.0, -3.561], [0.0, 2.518, -3.561], [-2.518, 2.518, -3.561], [-2.518, 5.036, -3.561], [2.518, 2.518, -3.561], [2.518, 5.036, -3.561], [0.0, 5.036, -3.561], [0.0, 7.553, -3.561], [0.0, 1.259, -2.67], [0.0, 3.777, -2.67], [-2.518, 3.777, -2.67], [-2.518, 6.294, -2.67], [2.518, 3.777, -2.67], [2.518, 6.294, -2.67], [0.0, 6.294, -2.67], [0.0, 8.812, -2.67], [-3.777, 3.777, -1.78], [1.259, 1.259, -1.78], [-1.259, 1.259, -1.78], [-1.259, 3.777, -1.78], [-1.259, 6.294, -1.78], [3.777, 3.777, -1.78], [1.259, 3.777, -1.78], [1.259, 6.294, -1.78], [-3.777, 5.036, -0.89], [1.259, 2.518, -0.89], [-1.259, 2.518, -0.89], [-1.259, 5.036, -0.89], [-1.259, 7.553, -0.89], [3.777, 5.036, -0.89], [1.259, 5.036, -0.89], [1.259, 7.553, -0.89], [-2.518, 2.518, 0.0], [-2.518, 5.036, 0.0], [0.0, 0.0, 0.0], [0.0, 2.518, 0.0], [0.0, 5.036, 0.0], [0.0, 7.553, 0.0], [2.518, 2.518, 0.0], [2.518, 5.036, 0.0], [-2.518, 3.777, 0.89], [-2.518, 6.294, 0.89], [0.0, 1.259, 0.89], [0.0, 3.777, 0.89], [0.0, 6.294, 0.89], [0.0, 8.812, 0.89], [2.518, 3.777, 0.89], [2.518, 6.294, 0.89], [-1.259, 1.259, 1.78], [-1.259, 3.777, 1.78], [-3.777, 3.777, 1.78], [1.259, 1.259, 1.78], [1.259, 3.777, 1.78], [1.259, 6.294, 1.78], [-1.259, 6.294, 1.78], [3.777, 3.777, 1.78], [-1.259, 2.518, 2.67], [-1.259, 5.036, 2.67], [-3.777, 5.036, 2.67], [1.259, 2.518, 2.67], [1.259, 5.036, 2.67], [1.259, 7.553, 2.67], [-1.259, 7.553, 2.67], [3.777, 5.036, 2.67], [0.0, 0.0, 3.561], [0.0, 2.518, 3.561], [-2.518, 2.518, 3.561], [-2.518, 5.036, 3.561], [2.518, 2.518, 3.561], [2.518, 5.036, 3.561], [0.0, 5.036, 3.561], [0.0, 7.553, 3.561], [0.0, 3.776, 4.445], [0.0, 1.259, 4.445], [0.001, 8.812, 4.445], [0.001, 6.294, 4.445], [2.52, 6.295, 4.456], [-2.515, 3.777, 4.456], [2.516, 3.776, 4.455], [-2.52, 6.294, 4.456], [1.246, 6.297, 5.34], [-1.243, 1.26, 5.342], [1.246, 8.812, 5.34], [-1.243, 3.778, 5.342], [-1.245, 8.811, 5.338], [1.244, 1.256, 5.342], [1.244, 3.776, 5.341], [-1.245, 6.294, 5.339], [1.246, 7.555, 6.231], [1.247, 5.038, 6.228], [-1.244, 5.036, 6.231], [-1.244, 2.519, 6.231], [-3.791, 5.034, 6.232], [1.245, 2.516, 6.229], [3.792, 5.034, 6.227], [-1.245, 7.552, 6.228], [2.519, 7.553, 7.069], [-2.518, 5.036, 7.068], [2.52, 5.036, 7.064], [2.518, 2.517, 7.065], [0.001, 2.518, 7.178], [0.001, 5.035, 7.175], [-0.001, 0.0, 7.177], [-0.0, 7.553, 7.174], [-2.519, 3.777, 7.919], [-2.518, 6.296, 7.916], [2.516, 6.292, 7.915], [2.52, 3.777, 7.913], [0.002, 1.258, 8.104], [0.001, 6.295, 8.098], [0.002, 3.776, 8.101], [0.004, 8.811, 8.1], [-3.694, 3.776, 8.917], [1.341, 6.291, 8.908], [-1.342, 3.776, 8.911], [-3.693, 6.295, 8.912], [3.696, 3.774, 8.902], [1.345, 3.778, 8.903], [3.693, 6.291, 8.907], [-1.341, 6.299, 8.906], [1.73, 7.549, 9.675], [1.727, 2.522, 9.676], [-1.737, 7.558, 9.669], [-3.304, 5.038, 9.687], [3.31, 5.03, 9.674], [1.736, 5.032, 9.672], [-1.736, 5.038, 9.668], [-1.738, 2.513, 9.676], [1.246, 7.544, 11.01], [1.227, 2.522, 10.991], [3.805, 5.028, 10.989], [-1.25, 7.546, 11.011], [-1.262, 5.042, 11.004], [1.249, 5.044, 11.01], [-1.298, 2.507, 11.014], [-3.753, 5.048, 11.022], [2.271, 7.116, 13.206], [-2.292, 5.45, 13.208], [0.825, 4.002, 13.233], [-0.844, 8.562, 13.231], [-0.01, 6.284, 14.475], [-3.844, 3.995, 14.756], [-1.213, 3.536, 14.756], [2.735, 5.095, 14.754], [2.282, 2.436, 14.754], [-0.009, 1.249, 15.853], [2.006, 7.245, 16.436], [-2.024, 5.322, 16.437], [-0.973, 8.303, 16.442], [0.954, 4.264, 16.442], [-0.945, 3.116, 17.934], [3.154, 5.354, 17.94], [1.862, 2.178, 17.941], [-4.11, 4.415, 17.934], [-0.01, 6.283, 18.169], [1.994, 7.348, 19.671], [1.054, 4.278, 19.672], [-0.01, 1.248, 19.672], [-1.074, 8.288, 19.671], [-2.014, 5.218, 19.672], [-0.948, 3.124, 21.403], [3.146, 5.351, 21.396], [1.87, 2.18, 21.395], [-4.107, 4.408, 21.403], [-0.01, 6.283, 21.174]]}}], "notes_on_the_results": {"notes": ["the search could add or remove atoms at the chemical potentials given, as if from a reservoir, and the interface energy includes what that gained; had the two crystals been their only source, with pure elements left over, the same cells would give −2.47 J/m², or less if those elements reacted in turn"]}, "run_times": ["structure search with the learned potential PET-MAD (219 atoms): 1,771 s on 16 vCPUs (AMD EPYC).", "r²SCAN relaxation in our DFT code (219 atoms): 1,025 s on 16 vCPUs (Intel Xeon).", "r²SCAN single point in our DFT code (219 atoms): 2,341 s on 16 vCPUs (Intel Xeon)."]}